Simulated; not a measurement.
{"formula": "Na6AlF12", "space_group": "R-3", "property": "relaxed structure and formation energy", "method": {"name": "r²SCAN", "program": "dft", "known_error": "On oxides and halides in our tests, it missed measured formation enthalpies by 0.07 eV per atom and volumes by 1% on average. Its competing phases and elements may have used any of our builds. Put on one zero, their energies agreed within 0.13 meV per atom in nine of ten, but about one magnetic run in fifty ended in another state."}, "notes": ["A learned potential took the relaxation's first steps, and DFT finished it. No distortion of lower symmetry was looked for, except any that an order of spins or orbitals brings, so the crystal may be unstable against one.", "The hull is built from a list of measured and predicted phases of these elements, in the same method. Most of those were relaxed by a learned potential and then loosely by DFT, which in a few left the potential's cell as it was.", "A label such as F1 counts that element's sites, in the structure's order.", "The formation energy is relative to bcc Na, fcc Al and F₂ molecules.", "Our list of phases has no other structure of this formula, so none was compared.", "Where the moments lie on non-metals, the gap in r²SCAN can be far narrower than a hybrid functional's.", "r²SCAN can choose the wrong magnetic order, or give one to a crystal that really has none."], "structure": {"cell": {"a": 9.597, "c": 9.071}, "sites": [["Na", "18f", 0.0562, 0.4747, 0.3279], ["Al", "3a", 0, 0, 0], ["F", "18f", 0.0418, 0.1748, 0.89], ["F", "18f", 0.0799, 0.2503, 0.3954]], "relaxed_in": "r²SCAN", "before_relaxation": {"source": "a calculated one from the Alexandria database", "space_group": "R-3", "cell": {"a": 9.76, "c": 9.321}, "sites": [["Na", "18f", 0.0579, 0.4771, 0.3313], ["Al", "3a", 0, 0, 0], ["F", "18f", 0.0417, 0.1742, 0.8916], ["F", "18f", 0.0814, 0.2506, 0.3971]]}}, "values": {"formation_energy_eV_per_atom": -2.698, "energy_above_hull_meV_per_atom": 32, "cohesive_energy_eV_per_atom": 3.78, "band_gap_eV": 1.13, "gap_is_direct": true, "least_direct_gap_eV": 1.13, "density_g_per_cm3": 2.71, "volume_Å3_per_atom": 12.69, "magnetic_order": "ferromagnetic", "kind_of_order_is_decided_in_this_method": true, "net_moment_μB_per_formula_unit": 3.0, "dimensions_of_bonding": 3, "is_polar": false, "nearest_neighbours_Å": {"Al–F": 1.82, "F–F": 1.98, "Na–F": 2.24}, "neighbours": {"Na": "7 F at 2.24 to 2.42 Å", "Al": "6 F at 1.82 Å [AlF₆ octahedron]", "F1": "1 Al at 1.82 Å and 3 Na (1 at 2.24, 1 at 2.28 and 1 at 2.39 Å)", "F2": "1 F at 1.98 Å and 4 Na at 2.29 to 2.42 Å"}, "shortest_distances_of_other_pairs_Å": {"Na–Al": 3.28, "Na–Na": 3.28}, "lowest_mixture_of_other_formulas": [{"formula": "Na3AlF6", "space_group": "P2_1/c", "share_of_atoms": 0.526, "formation_energy_eV_per_atom": -3.403, "structure_is_from": "the Materials Project"}, {"formula": "NaF", "space_group": "Fm-3m", "share_of_atoms": 0.316, "formation_energy_eV_per_atom": -2.951, "structure_is_from": "the Materials Project"}, {"formula": "F2", "space_group": "C2/c", "share_of_atoms": 0.158, "formation_energy_eV_per_atom": -0.048, "structure_is_from": "the Materials Project"}], "energy_above_that_mixture_meV_per_atom": 32}, "notes_on_the_results": {"notes": ["Through its 7 F, Na shares edges with 8 Na and 1 Al, and corners with 2 Na and 1 Al. Through its 6 F, Al shares edges with 6 Na, and corners with 6 Na.", "The relaxed crystal is itself among the listed phases, one from Alexandria.", "The band gap is direct, at the zone-boundary point k = (0, 1, 0.5). Both edges of the gap belong to the minority spin. Here k is in the reciprocal axes of the conventional cell."]}, "run_times": {"relaxation_and_ground_state": ["The learned potential PET-MAD, first guess at the structure, which DFT may not use (19 atoms): 13 s on 4 vCPUs (AMD EPYC).", "r²SCAN single point, 7 runs: from 10 s (19 atoms, 28 k-points, light settings) to 29 s (38 atoms, 16 k-points, spin-polarised, light settings) on 4 vCPUs (Intel Xeon), summing to 2.1 min.", "r²SCAN single point, 8 runs (spin-polarised): from 5 s (38 atoms, 14 k-points, light settings) to 58 s (38 atoms, 80 k-points) on 16 vCPUs, summing to 2.2 min.", "r²SCAN relaxation (19 atoms, 100 k-points, spin-polarised, 7 steps): 19 s on 16 vCPUs (Intel Xeon).", "r²SCAN single point, 6 runs (19 atoms, 28 k-points, spin-polarised, light settings): 71 s to 2.8 min each on 4 vCPUs (Intel Xeon), summing to 9.6 min.", "r²SCAN single point with band energies, 2 runs (19 atoms, 160 k-points, spin-polarised): 11 s (bands at 3 k-points) and 23 s (bands at 62 k-points) on 16 vCPUs (Intel Xeon).", "Together these used 97 vCPU-minutes."]}}